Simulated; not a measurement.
{"material": "amorphous SiO₂/largely crystalline HfO₂ with an oxide layer of 75% B and 25% In", "family": "dipole layers between amorphous silica and largely crystalline hafnia", "design": {"dopant": "B", "codopant": "In", "share": 25}, "added_cations_1e14_per_cm2": {"B": 5.44, "In": 1.81}, "method": "Learned potentials made this structure. NEP89 quenched the two films, and PET-MAD relaxed them, and then, with every mass set to 25 u, melted the middle of the stack at 5000 K, held it at 3200 K for 4.5 ps, cooled it to 1400 K in 9 ps and then to 100 K, and relaxed it. r²SCAN at 500 eV (PAW, Γ point, dipole correction) then relaxed it for up to 12 steps, towards 0.12 eV/Å. Atoms tagged 0 stayed where the potentials put them, and those tagged 2 moved as one body. The undoped stacks' and crystalline oxides' values were calculated beforehand in the DFT code, with the same PAW files. A threshold shift is the vacuum step of a blank, which is the same stack with a layer of HfO₂, less this stack's.", "check_against_measurements": "This method missed its check: for six elements, differences between mean shifts were 0.32 V off, where 0.25 was allowed and predicting no change gives 0.44. That supports a large change's direction, and not its size. The other quantities are unchecked. No measured shift was compared for B. No measured shift was compared for In.", "limits": "There is no silicon channel, gate metal or fixed charge, and the layer was put at the interface by hand. The potentials have no explicit long-range electrostatics. PET-MAD's energies favour large dipoles more than r²SCAN's do, so it probably exaggerates differences between layers. The slab's free faces can set its gap. The melt's height is fixed by an assumed volume for each oxide, which the added thickness mostly repeats.", "note": "This is one small glass. Its step scatters from glass to glass by 0.6 to 1.2 V, depending on the layer, so only the mean of many is a prediction. A state's shares are as the DFT code divides it among the atoms, and another division would give other shares.", "zero_of_the_shifts": "The blank only adds HfO₂ to HfO₂, which should shift nothing, yet its vacuum step lies 0.26 ± 0.05 V from that of the stack with no layer, for an unknown cause. So the zero of these shifts is unsure by about that much, and those from the blank were mostly more negative than the measured ones. This layer's mean shift is negative from the blank and positive from the stack with no layer, so the calculation doesn't show which way it moves a threshold.", "threshold_shift_of_all_cells_V": {"mean": -0.153, "standard_error": 0.076, "cells": 126, "mean_from_the_stack_with_no_layer": 0.111}, "r2SCAN": {"vacuum_step_hafnia_less_silica_eV": -1.04, "slab_gap_eV": 4.044, "highest_filled_state_shares": {"O": 0.95, "Si": 0.0, "Hf": 0.05, "B": 0.0, "In": 0.0}, "lowest_empty_state_shares": {"O": 0.54, "Si": 0.05, "Hf": 0.12, "B": 0.06, "In": 0.24}, "threshold_shift_V": -0.453, "largest_force_left_eV_per_angstrom": 0.102, "dopants": {"B": {"effective_coordination_number": 2.61, "oxygen_bond_angstrom": 1.333, "share_of_its_oxygens_on_Si": 0.31, "share_of_its_oxygens_on_Hf": 0.56}, "In": {"effective_coordination_number": 4.28, "oxygen_bond_angstrom": 2.065, "share_of_its_oxygens_on_Si": 0.56, "share_of_its_oxygens_on_Hf": 0.44}}, "Si_O_Si_bridges": 40, "oxygens_on_one_Si": 16, "O_O_bonds": 0}, "HSE06_on_that_structure": {"vacuum_step_hafnia_less_silica_eV": -1.146, "slab_gap_eV": 5.141}, "structure_from_the_learned_potentials": {"cell_angstrom": [10.5, 10.5, 29.0], "elements": "O Si Si O O Si Si O O Si O O Si O O O O O Si O O O O O O O O O Si O O Si O O O Si Si O O O Si O O O Si O O Si O O Si Si Si O Si O O O O Si O O Si Si Si O Si Si O O O O Hf Hf O Hf Hf O O O Hf Hf O O O O O O O O O O Hf O O O Hf Hf Hf O O O O O O Hf O Hf O O O O O O O O O Hf Hf Hf O O O Hf O O O Hf O O Hf Hf Hf O O Hf O O Hf O O Hf O Hf O O O O O O O O B O O B O O In B B B In B", "tags": "10001011111010010011000010101010111011110000100001011100011010100010011012111211221212221212222112122111222112121122222121111112121121222211112211111111111111111111", "positions_angstrom": [[10.114, 0.103, 10.247], [2.773, 7.508, 6.3], [5.548, 6.995, 7.104], [3.584, 1.217, 8.045], [4.832, 9.79, 9.513], [3.217, 6.475, 8.81], [10.489, 4.994, 10.8], [1.561, 4.461, 17.273], [6.579, 8.13, 12.489], [7.905, 8.594, 13.243], [8.353, 2.501, 9.335], [2.497, 7.604, 7.899], [6.742, 9.59, 15.95], [8.548, 8.969, 6.142], [0.393, 4.509, 6.878], [8.754, 9.603, 12.271], [6.854, 7.806, 7.616], [10.115, 5.268, 9.241], [4.088, 0.72, 9.486], [8.772, 7.293, 13.621], [9.142, 8.653, 8.712], [6.147, 5.694, 6.342], [2.276, 0.732, 5.912], [8.913, 0.657, 7.679], [1.519, 4.461, 11.011], [10.33, 0.14, 5.534], [9.145, 2.77, 15.037], [8.212, 4.478, 7.586], [2.308, 1.313, 14.156], [4.796, 1.503, 5.762], [9.379, 3.942, 11.321], [2.027, 4.667, 6.832], [3.041, 6.53, 10.412], [2.837, 0.628, 10.54], [5.107, 1.916, 9.979], [0.05, 9.358, 9.132], [5.413, 3.491, 9.792], [2.577, 8.222, 15.196], [7.687, 9.359, 14.679], [4.046, 4.004, 15.07], [6.69, 4.342, 7.043], [7.545, 0.778, 5.418], [4.416, 7.71, 6.148], [2.776, 3.269, 6.422], [8.721, 0.221, 11.124], [5.593, 3.934, 8.185], [2.401, 5.958, 5.864], [9.656, 5.201, 7.694], [9.346, 6.672, 7.083], [8.392, 1.676, 11.796], [8.824, 0.057, 6.147], [3.013, 5.092, 11.199], [10.136, 6.474, 13.415], [1.01, 8.579, 10.154], [1.202, 10.078, 6.24], [2.55, 5.073, 8.32], [4.798, 6.534, 8.464], [10.3, 6.231, 11.816], [4.155, 4.231, 10.454], [6.364, 1.635, 6.175], [6.72, 3.758, 10.777], [6.475, 1.238, 7.758], [8.171, 3.009, 10.866], [3.366, 1.736, 6.529], [7.773, 1.135, 8.741], [0.888, 9.844, 7.83], [3.716, 5.352, 14.335], [8.456, 7.984, 7.408], [6.737, 3.186, 5.93], [3.428, 5.251, 12.74], [7.551, 0.082, 9.971], [1.851, 8.677, 5.646], [4.492, 8.812, 19.459], [4.5, 2.242, 23.156], [10.197, 0.646, 17.56], [8.036, 8.753, 19.396], [0.837, 3.382, 19.246], [2.749, 1.093, 23.58], [0.884, 7.469, 13.785], [4.552, 5.048, 18.029], [2.746, 10.159, 22.052], [6.252, 10.158, 22.051], [7.786, 4.541, 17.921], [4.499, 3.494, 21.574], [6.678, 2.912, 14.585], [6.252, 8.785, 23.521], [9.75, 8.784, 23.532], [8.01, 8.746, 21.569], [10.184, 5.216, 14.423], [2.747, 6.346, 23.581], [3.581, 1.922, 13.14], [4.5, 0.77, 21.765], [9.747, 4.904, 22.057], [7.999, 6.022, 21.761], [6.25, 1.093, 23.579], [6.213, 4.712, 19.949], [6.42, 5.893, 18.134], [4.499, 7.492, 23.153], [3.296, 9.447, 16.509], [0.991, 8.746, 21.569], [8.002, 3.496, 21.572], [6.232, 7.542, 19.283], [6.302, 2.216, 19.735], [2.788, 9.819, 19.981], [0.998, 0.773, 21.764], [2.746, 4.905, 22.059], [4.498, 6.02, 21.766], [0.988, 0.06, 19.056], [4.894, 2.335, 17.713], [6.251, 3.534, 23.527], [4.625, 10.109, 17.944], [8.001, 0.773, 21.761], [9.778, 2.347, 19.853], [10.123, 2.999, 17.432], [0.998, 3.495, 21.577], [2.745, 8.785, 23.521], [6.249, 6.344, 23.579], [8.001, 2.24, 23.154], [6.249, 4.906, 22.056], [6.263, 0.842, 18.226], [4.5, 8.745, 21.569], [1.717, 9.622, 17.518], [2.727, 4.588, 19.802], [2.59, 5.882, 18.203], [5.518, 0.494, 12.414], [9.672, 9.846, 19.88], [9.798, 4.976, 19.819], [8.001, 7.492, 23.152], [1.97, 1.832, 19.103], [9.745, 3.532, 23.53], [1.884, 9.746, 11.563], [0.381, 3.834, 15.668], [0.996, 7.493, 23.153], [8.951, 7.046, 18.964], [9.746, 6.34, 23.581], [9.749, 10.154, 22.054], [9.749, 1.089, 23.582], [0.997, 6.021, 21.765], [4.661, 3.499, 19.4], [7.399, 9.463, 17.463], [3.398, 8.806, 12.14], [8.049, 3.305, 19.454], [2.749, 3.535, 23.532], [0.998, 2.239, 23.159], [6.318, 10.016, 19.88], [2.283, 5.905, 14.984], [3.286, 0.729, 15.357], [1.477, 0.294, 13.27], [8.098, 1.782, 17.904], [4.77, 6.572, 14.567], [1.501, 2.581, 14.699], [5.392, 8.619, 15.676], [5.533, 7.201, 15.488], [3.58, 7.658, 18.033], [0.802, 6.549, 18.839], [10.03, 6.233, 19.199], [6.185, 0.615, 16.054], [6.427, 6.596, 16.277], [4.925, 2.309, 15.636], [7.917, 2.828, 14.822], [1.904, 7.22, 14.648], [9.476, 1.742, 17.617], [5.248, 9.063, 11.352], [4.549, 1.2, 12.661]]}, "structure_after_r2SCAN": {"cell_angstrom": [10.5, 10.5, 29.0], "elements": "O Si Si O O Si Si O O Si O O Si O O O O O Si O O O O O O O O O Si O O Si O O O Si Si O O O Si O O O Si O O Si O O Si Si Si O Si O O O O Si O O Si Si Si O Si Si O O O O Hf Hf O Hf Hf O O O Hf Hf O O O O O O O O O O Hf O O O Hf Hf Hf O O O O O O Hf O Hf O O O O O O O O O Hf Hf Hf O O O Hf O O O Hf O O Hf Hf Hf O O Hf O O Hf O O Hf O Hf O O O O O O O O B O O B O O In B B B In B", "tags": "10001011111010010011000010101010111011110000100001011100011010100010011012111211221212221212222112122111222112121122222121111112121121222211112211111111111111111111", "positions_angstrom": [[10.147, 0.17, 10.152], [2.773, 7.508, 6.3], [5.548, 6.995, 7.104], [3.584, 1.217, 8.045], [4.898, 9.85, 9.488], [3.217, 6.475, 8.81], [10.442, 5.052, 10.8], [1.498, 4.65, 16.938], [6.711, 8.301, 12.44], [8.007, 8.806, 13.212], [8.342, 2.514, 9.326], [2.497, 7.604, 7.899], [6.669, 10.003, 15.71], [8.548, 8.969, 6.142], [0.393, 4.509, 6.878], [8.94, 9.696, 12.219], [6.854, 7.806, 7.616], [10.115, 5.268, 9.241], [4.066, 0.725, 9.485], [8.891, 7.549, 13.687], [9.142, 8.653, 8.712], [6.147, 5.694, 6.342], [2.276, 0.732, 5.912], [8.913, 0.657, 7.679], [1.466, 4.53, 11.056], [10.33, 0.14, 5.534], [8.961, 3.098, 14.754], [8.212, 4.478, 7.586], [2.261, 1.599, 13.88], [4.796, 1.503, 5.762], [9.332, 4.008, 11.329], [2.027, 4.667, 6.832], [2.979, 6.584, 10.387], [2.822, 0.555, 10.522], [5.002, 1.981, 10.018], [0.05, 9.358, 9.132], [5.368, 3.541, 9.801], [2.536, 8.8, 14.762], [7.715, 9.706, 14.538], [3.956, 4.437, 15.069], [6.69, 4.342, 7.043], [7.545, 0.778, 5.418], [4.416, 7.71, 6.148], [2.776, 3.269, 6.422], [8.803, 0.3, 11.078], [5.593, 3.934, 8.185], [2.401, 5.958, 5.864], [9.656, 5.201, 7.694], [9.346, 6.672, 7.083], [8.414, 1.727, 11.772], [8.824, 0.057, 6.147], [2.958, 5.177, 11.204], [10.198, 6.729, 13.264], [0.979, 8.565, 10.161], [1.202, 10.078, 6.24], [2.55, 5.073, 8.32], [4.798, 6.534, 8.464], [10.168, 6.365, 11.692], [4.148, 4.326, 10.509], [6.364, 1.635, 6.175], [6.694, 3.776, 10.76], [6.475, 1.238, 7.758], [8.152, 3.052, 10.847], [3.366, 1.736, 6.529], [7.773, 1.135, 8.741], [0.888, 9.844, 7.83], [3.671, 5.753, 14.272], [8.456, 7.984, 7.408], [6.737, 3.186, 5.93], [3.273, 5.469, 12.739], [7.572, 0.108, 9.992], [1.851, 8.677, 5.646], [4.349, 9.19, 19.15], [4.348, 2.672, 22.831], [10.069, 1.054, 17.234], [7.89, 9.128, 19.106], [0.716, 3.782, 18.974], [2.597, 1.524, 23.255], [1.015, 7.714, 13.392], [4.446, 5.494, 17.708], [2.595, 10.59, 21.728], [6.1, 10.588, 21.726], [7.608, 4.886, 17.584], [4.348, 3.925, 21.249], [6.511, 3.289, 14.22], [6.1, 9.215, 23.196], [9.598, 9.214, 23.207], [7.859, 9.177, 21.244], [10.353, 5.503, 14.28], [2.596, 6.776, 23.256], [3.529, 2.222, 12.86], [4.348, 1.2, 21.44], [9.595, 5.334, 21.732], [7.847, 6.453, 21.436], [6.099, 1.523, 23.254], [6.087, 5.146, 19.634], [6.326, 6.305, 17.829], [4.347, 7.923, 22.828], [3.166, 9.835, 16.274], [0.84, 9.177, 21.244], [7.85, 3.927, 21.247], [6.08, 7.945, 18.998], [6.153, 2.644, 19.463], [2.644, 10.222, 19.648], [0.847, 1.204, 21.439], [2.594, 5.336, 21.734], [4.346, 6.45, 21.441], [0.839, 0.446, 18.742], [4.732, 2.724, 17.449], [6.099, 3.965, 23.202], [4.509, 10.498, 17.653], [7.85, 1.204, 21.436], [9.652, 2.727, 19.591], [9.905, 3.404, 17.22], [0.847, 3.926, 21.252], [2.594, 9.216, 23.196], [6.098, 6.775, 23.255], [7.85, 2.67, 22.83], [6.098, 5.337, 21.731], [6.115, 1.256, 17.979], [4.349, 9.175, 21.244], [1.538, 10.0, 17.187], [2.585, 5.027, 19.433], [2.455, 6.22, 17.706], [5.409, 0.616, 12.408], [9.523, 10.236, 19.553], [9.62, 5.367, 19.493], [7.849, 7.923, 22.827], [1.808, 2.218, 18.788], [9.593, 3.963, 23.206], [1.898, 9.656, 11.587], [0.264, 3.995, 15.442], [0.844, 7.924, 22.828], [8.774, 7.412, 18.586], [9.594, 6.771, 23.256], [9.598, 10.585, 21.73], [9.598, 1.52, 23.257], [0.845, 6.451, 21.44], [4.526, 3.942, 19.08], [7.274, 9.872, 17.23], [3.474, 8.776, 12.072], [7.931, 3.702, 19.149], [2.598, 3.965, 23.207], [0.847, 2.67, 22.834], [6.164, 10.418, 19.591], [2.35, 6.475, 15.022], [3.236, 1.123, 15.123], [1.489, 0.478, 13.081], [7.951, 2.129, 17.669], [4.762, 6.951, 14.312], [1.395, 2.843, 14.365], [5.328, 9.049, 15.368], [5.508, 7.644, 15.207], [3.412, 8.07, 17.684], [0.606, 6.803, 18.316], [9.847, 6.572, 18.78], [6.129, 1.033, 15.782], [6.419, 7.073, 16.001], [4.81, 2.666, 15.372], [7.732, 3.176, 14.504], [1.957, 7.683, 14.396], [9.312, 2.12, 17.374], [5.31, 9.177, 11.348], [4.466, 1.425, 12.453]]}, "run_times": ["melt and quench of 2 cells with the learned potential PET-MAD, 64 runs (164 atoms): 2,029 to 5,369 s each on 4 vCPUs (AMD EPYC, Intel Xeon).", "r²SCAN relaxation, 127 runs (164 atoms): 110 to 740 s each on 16 vCPUs (AMD EPYC, Intel Xeon).", "HSE06 single point, 4 runs (164 atoms): 589 to 679 s each on 16 vCPUs (AMD EPYC)."]}